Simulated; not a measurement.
{"film": "amorphous In–Zn oxide (In:Zn = 1:3)", "defect": "one added H", "method": "Plane-wave PAW DFT in VASP 6.6.1, with the potentials In_d, Ga_d_GW, Zn, O and H, at 450 eV, in a periodic amorphous cell of about 72 metal atoms, made self-consistent at the one k-point (¼, ¼, ¼). Each run begins with a rough one in PBEsol, which in a charged cell gives a BRMIX warning, as it starts from neutral atoms. Every run is a single point at a structure that r²SCAN relaxed in our DFT code, in a cell that a learned potential had quenched. A defect's structure is a minimum from a search about one site. It needn't be the lowest there, nor its charge the stable one. The cell has one defect for about 100 O, and a uniform background cancels any charge. Its O are matched to the perfect film's by the least movement, which also names any vacant site, and a distance from the defect is from the nearest of that site and its H. r²SCAN and LAK are meta-GGAs, and HSE06 is a screened hybrid. A shift is a core electron's binding energy, as XPS sees it, less its element's mean in the perfect cell. An initial-state shift has no hole, and is that of the depth of r²SCAN's 1s level, for the metals too. A shift with the hole comes from the cost in total energy of taking an electron from one atom's O 1s, In 3d, Ga 2p or Zn 2p shell and out of the cell, while the valence electrons relax, without spin, and the atoms and the other core electrons are held. That cost less the 1s level's depth is set against its mean over eight O, or two atoms of that metal, drawn at random from the perfect cell, and the difference is added to the initial-state shift. A defect's cell is aligned with the perfect one on the levels of the half of the atoms that lie furthest from the defect. The atoms described are any hydroxyl's O, the nearest metal to any H on metal and, where electrons are trapped, the nearby metal or pair of metals whose spheres gain most s electrons in r²SCAN. Beside an H, those must also match the metals that hold the electrons in our DFT code. If that leaves no O or no metal, the most changed one is added, which is that within 4 Å whose 1s level the defect moves most, up or down. In, Ga and Zn count as bonded to O within 2.65, 2.35 and 2.5 Å, and to H within 2.45, 2.2 and 2.25, and H to O within 1.3.", "film's_making": "The film is modelled by 7 cubic, periodic and stoichiometric cells of 153 atoms, with no surface and no hydrogen of their own. A learned potential cooled each from a melt, at 30 K/ps from 1,900 to 700 K, at no pressure. Most compositions were cooled more slowly, but those like this one then tend to crystallise. 3 more of this film's cells were dropped for beginning to crystallise. r²SCAN relaxed the cells to zero pressure, though a cube keeps a shear stress of about 1 GPa, and aged them: it put a vacancy (neutral, and +2) or a proton at each O, or a hydride beside each metal atom, relaxed, undid that and relaxed again, and kept any form that was over 0.04 eV lower with no O–O or metal–metal bond. A wider search can still find lower ones. A sputtered or ALD film isn't made so, and its structure may differ.", "known_errors": "An initial-state shift can have the wrong sign beside a defect: in our first 450 or so defects, r²SCAN's hole added 0.4 to 1.0 eV at a hydroxyl, and took 0.3 to 1.0 eV from a metal with trapped electrons, 0.2 ± 0.1 from a hydride's metal and 0.1 ± 0.2 from an O beside a vacancy. Beside a charged defect that was alone, with no free carriers, the shifts would be roughly 0.2 eV higher for each positive charge and lower for each negative one, which can be 100% of them, and that isn't added. The few drawn atoms leave the zero of the shifts with a hole unsure by about 0.04 eV, or 8% of a shift of 0.5 eV. In five defects' cells, a cutoff of 600 eV or four k-points moved r²SCAN's shifts by at most 0.01 eV, or 2% of their mean size. Between gases, such shifts were within about 5% of those of PySCF with all electrons, though each metal had only two or three gases. No larger cell was tried, and no second code has repeated a film.", "lab_check": "Against hydroxyls' measured O 1s shifts in eight crystalline hydroxides and oxyhydroxides, r²SCAN's were 14% (0.16 eV) off on average, mostly too small, which passes our bar of 25%. LAK's and HSE06's were 12% off. In amorphous InGaZnO₄, ZnGa₂O₄ and ZnAl₂O₄, seven separations of O 1s from a metal's line, less the same in that metal's own oxide, were 92% (0.23 eV) off in r²SCAN, which misses that bar, though the sources themselves scatter by 0.1 to 0.3 eV. The shifts of metal–metal bonds in GaSe and InSe had the right sign and were 33% too small, but are too few for a test. No shift at a vacancy or a hydride was checked.", "series": "XPS shifts: added H atoms in amorphous In–Zn oxide (In:Zn = 1:3)", "cell": {"name": "cell 1, site 129", "atoms_with_no_defect": "In18 Zn54 O81", "side_Å": 12.35, "film's_density_g/cm³": 6.03}, "charge": "−1", "hydrogen_is": "H on metal", "atoms_within_4_Å_of_the_defect_or_described_below,_by_their_numbers_in_this_cell,_xyz_in_Å": "H 153: 0.00 0.00 0.00; Zn 71: 0.82 -0.76 -1.16; Zn 19: -1.49 1.11 -0.08; O 111: 1.24 -0.78 2.16; O 152: -2.41 -0.61 -0.90; O 113: -0.13 2.58 -0.70; O 104: -1.72 1.22 1.91; In 13: -0.73 -0.48 2.79; O 133: 1.54 0.72 -2.42; Zn 24: 2.53 0.43 1.49; Zn 48: 1.14 -2.57 1.12; O 95: -0.18 -1.87 -2.44; O 144: 2.17 -2.13 -0.52; In 8: 1.94 2.26 -0.96; Zn 55: -1.62 -0.60 -2.70; O 136: -0.68 -2.64 1.87; In 11: -2.36 -2.35 0.50; O 129: 3.37 0.44 -0.34; O 137: 2.63 2.45 1.03; O 139: -1.37 1.36 -3.24; O 84: -2.89 -1.13 2.21; O 83: -2.87 2.55 -0.58; Zn 23: -1.50 2.96 -2.10", "about_this_form": ["This form came from a search for H on metal, which usually isn't the lowest at this charge: in r²SCAN a hydroxyl beside a metal–metal bond is often lower."], "atoms": [{"line": "O 1s of atom 111", "is": "the most changed O within 4 Å", "neighbours_(and_how_many_O_each_metal_has)": "Zn at 1.89 Å (4 O), Zn at 2.07 Å (5 O), In at 2.10 Å (6 O), In at 2.42 Å (6 O)", "from_the_defect_Å": 2.61, "in_the_perfect_film": "Zn at 1.97 Å (4 O), Zn at 1.98 Å (4 O), In at 2.23 Å (6 O), Zn at 2.46 Å (5 O)", "moved_from_there_Å": 1.7, "initial-state_shift_in_r²SCAN_eV": -0.67, "of_which_the_change_from_the_perfect_film_eV": -0.65, "shift_with_the_hole_eV": {"r²SCAN": -0.73, "LAK": -0.75, "HSE06": -0.75}}, {"line": "Zn 2p of atom 71", "is": "the nearest metal to an H on metal", "neighbours": "O at 1.97, 2.02 and 2.07 Å; H at 1.61 Å; nearest metal Zn at 2.90 Å", "from_the_defect_Å": 1.61, "in_the_perfect_film": "O at 1.98, 1.98, 2.05 and 2.11 Å; nearest metal Zn at 2.87 Å", "moved_from_there_Å": 0.17, "initial-state_shift_in_r²SCAN_eV": 0.72, "of_which_the_change_from_the_perfect_film_eV": 0.26, "shift_with_the_hole_eV": {"r²SCAN": 0.31, "LAK": 0.29, "HSE06": 0.28}}], "other_atoms_within_4_Å": {"columns": "the atom (and its neighbours), its distance from the defect in Å, its initial-state shift in r²SCAN, and the change in that from the perfect film, in eV", "rows": ["Zn 19 (4 O and 1 H, was 5 O) 1.86 0.26 0.31", "O 152 (In2Zn2) 2.65 0.09 -0.13", "O 113 (InZn3) 2.67 -0.02 -0.04", "O 104 (In2Zn2) 2.85 0.28 0.14", "In 13 (6 O) 2.92 0.10 -0.18", "O 133 (In2Zn2) 2.96 0.15 -0.02", "Zn 24 (4 O) 2.96 0.07 -0.09", "Zn 48 (5 O, was 4 O) 3.03 -0.32 -0.39", "O 95 (Zn4) 3.08 0.21 0.03", "O 144 (InZn3) 3.09 0.01 -0.01", "In 8 (6 O) 3.13 0.20 0.14", "Zn 55 (4 O) 3.21 0.25 -0.05", "O 136 (In3Zn2, was In2Zn2) 3.31 -0.28 -0.27", "In 11 (6 O) 3.37 -0.06 0.09", "O 129 (In3Zn) 3.41 -0.09 0.03", "O 137 (InZn3) 3.73 0.31 0.16", "O 139 (InZn3) 3.77 0.20 0.08", "O 84 (In4) 3.81 -0.10 0.04", "O 83 (Zn4) 3.88 -0.01 0.11", "Zn 23 (4 O) 3.93 -0.15 0.14"]}, "initial-state_shifts_in_r²SCAN_of_the_cell's_81_O": {"mean_change_from_the_perfect_film_of_the_13_within_4_Å_eV": -0.04, "greatest_eV": {"here": 0.53, "at_the_same_sites_in_the_perfect_film": 0.66}, "number_over_+0.8_eV": {"here": 0, "at_the_same_sites_in_the_perfect_film": 0}}, "rough_addition_to_the_shifts_beside_the_defect_if_it_were_alone,_with_no_background_or_free_carriers,_as_a_point_charge_in_the_film's_calculated_static_permittivity_eV": -0.2, "mean_seconds_for_one_hole_on_16_vCPUs,_with_the_last_two_starting_from_r²SCAN's_orbitals": {"the start in PBEsol": 206, "r²SCAN": 312, "LAK": 618, "HSE06": 2408}, "run_times": ["r²SCAN ground state, with core levels and field gradients, in VASP, 2 runs (153 to 154 atoms): 464 to 519 s each on 16 vCPUs (AMD EPYC).", "single points with a core hole in r²SCAN, then LAK, then HSE06, in VASP, 2 runs (154 atoms): 3,443 to 3,650 s each on 16 vCPUs (AMD EPYC).", "LAK ground state, with core levels and field gradients, in VASP (154 atoms): 600 s on 16 vCPUs (AMD EPYC).", "HSE06 ground state, with core levels and field gradients, in VASP (154 atoms): 2,721 s on 16 vCPUs (AMD EPYC)."]}